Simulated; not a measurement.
{"material": "amorphous La₅₀Hf₄₀Pb₁₀ oxide", "nominal_atomic_percent": {"Hf": 15.09, "La": 18.87, "O": 62.26, "Pb": 3.77}, "how_its_cells_were_made": "The learned potential PET-MAD-S 1.6 cooled 6 melts of about 99 atoms (starting temperature 4300 to 4500 K) at 94 to 99 K/ps, with its pressure corrected to DFT's, to 45% of their starting temperature, and then to 300 K in a few ps. VASP, in r²SCAN+rVV10 without spin, then relaxed each glass's atoms and volume at 0 K. Springs kept the hot anions from pairing. So fast a quench leaves more disorder than a real glass has, and the composition may really crystallise or unmix.", "cells": 6, "density": {"method": "The volume that VASP's r²SCAN+rVV10 gave after the learned potential's quench.", "known_error": "It was 4% from the measured density (root mean square) in 45 oxide glasses and dense films.", "g_per_cm3": 7.67}, "thermal_conductivity": {"method": "Calculated by the harmonic theory of Allen and Feldman, in r²SCAN+rVV10 without spin, by our plane-wave PAW DFT code. That relaxed each cell's atoms again at its volume, to 0.003 eV/Å, and found its force constants by perturbation theory, at 500 eV and Γ. They were interpolated to 4×4×4 wavevectors, with the long-ranged forces of the Born charges. A mode's diffusivity sums its couplings to the others by the heat flux, and we gave that sum's delta function a Gaussian's standard deviation of 0.84 to 0.91 meV, which is four spacings of the lower half of the modes. The modes have Bose–Einstein statistics, and the structure is frozen at every temperature. Anharmonicity, the long free paths of sound waves, any electrons' heat and a film's interfaces are left out.", "known_error": "It usually reads low, and it failed its check on films. For about 55 bulk oxide glasses at room temperature, it gave a median 0.8 of the measured value, and 0.65 to 1.1 for eight in ten. About a quarter of those were measured as diffusivities, which we multiplied by our own heat capacities. For 19 oxide and nitride films the median was 0.8 too, but that range was 0.5 to 1.6, and it predicted the changes between one laboratory's films no better than assuming none. In–Zn and In–Ga–Zn oxides read 0.45 to 0.75, and no oxide of Hf or Zr could be checked. Other temperatures are nearly unchecked, and the cold values can be much lower still, as Si₃N₄'s was at 100 K.", "numerical_tests": "In tests on three to fourteen oxide cells each, other k-points, a higher cutoff or HSE06 moved the value at 300 K by under 2%. Twice the atoms moved Al₂O₃'s by 2%, and SiO₂'s by −1 ± 8%. VASP's force constants, with our own sum, agreed within 3% in two cells.", "cautions": ["Some of these results are doubtful; see the notes after them."], "at_300_k_w_per_m_k": 0.704, "its_standard_error_over_the_cells": 0.02, "by_cell_at_300_k_w_per_m_k": {"1": 0.759, "2": 0.718, "3": 0.669, "4": 0.67, "5": 0.731, "6": 0.675}, "thermal_diffusivity_at_300_k_mm2_per_s": 0.318, "by_temperature_w_per_m_k": {"100 K": 0.392, "150 K": 0.518, "200 K": 0.605, "250 K": 0.664, "300 K": 0.704, "400 K": 0.751, "500 K": 0.776, "600 K": 0.791}, "notes_on_the_results": {"cautions": ["In cell 4, some interpolated modes away from Γ are imaginary, and are left out."]}}, "minimum_thermal_conductivity": {"method": "Cahill and Pohl's formula, for comparison, with the speeds of sound from Voigt's averages of VASP's r²SCAN+rVV10 elastic constants. For those a learned potential proposed how the ions follow a strain.", "known_error": "For about 75 oxides and nitrides, the value at 300 K was a median 1.0 times the measured one, and 0.7 to 1.6 for eight in ten. Such cells' Young's moduli average about a fifth under the measured ones, so the speeds are probably a tenth low.", "longitudinal_and_transverse_speeds_km_per_s": [4.17, 2.13], "at_300_k_w_per_m_k": 0.71, "at_high_temperature_w_per_m_k": 0.76}, "thermodynamics": {"method": "Our harmonic sums over the same r²SCAN+rVV10 modes of our DFT code, at constant volume.", "known_error": "They weren't checked against measurements. They leave out anharmonicity, expansion, the glass transition and the configurational entropy.", "heat_capacity_j_per_g_k": {"100 K": 0.143, "150 K": 0.2, "200 K": 0.241, "250 K": 0.269, "300 K": 0.288, "400 K": 0.312, "500 K": 0.325, "600 K": 0.332}, "vibrational_entropy_at_300_k_j_per_k_and_mole_of_atoms": 25.0, "zero_point_energy_mev_per_atom": 55.1}, "vibrations": {"method": "Our sums over the same harmonic r²SCAN+rVV10 modes and Allen–Feldman diffusivities of our DFT code, with the cells pooled. A participation ratio is 1 where all atoms share a mode's energy equally.", "known_error": "They weren't checked against measurements. In four cells of various glasses, VASP's wavenumbers agreed within about 5 cm⁻¹ (root mean square). So small a cell describes the lowest band poorly, and overstates a localised mode's participation ratio.", "columns": ["per cent of the modes", "their mean diffusivity in mm²/s", "per cent of the conductivity at 300 K", "their mean participation ratio at Γ", "per cent of the infrared intensity at Γ, by the Born charges of every cell"], "by_wavenumber_per_cm": {"0 to 50": [3.8, 0.593, 8.6, 0.18, 0.3], "50 to 100": [12.3, 0.4, 18.7, 0.25, 1.6], "100 to 150": [12.0, 0.358, 15.9, 0.3, 3.6], "150 to 200": [10.7, 0.286, 11.0, 0.36, 6.8], "200 to 250": [8.7, 0.228, 6.9, 0.35, 10.1], "250 to 300": [8.2, 0.274, 7.5, 0.33, 21.9], "300 to 350": [8.0, 0.303, 7.6, 0.32, 20.0], "350 to 400": [7.2, 0.289, 6.1, 0.31, 10.2], "400 to 450": [6.1, 0.296, 5.0, 0.28, 7.1], "450 to 500": [6.1, 0.293, 4.5, 0.28, 5.8], "500 to 550": [5.7, 0.29, 3.8, 0.27, 5.1], "550 to 600": [4.2, 0.292, 2.6, 0.24, 4.1], "600 to 650": [2.2, 0.285, 1.2, 0.2, 1.3], "650 to 700": [2.5, 0.12, 0.5, 0.15, 1.0], "700 to 750": [1.9, 0.048, 0.1, 0.09, 0.6], "750 to 800": [0.5, 0.014, 0.0, 0.04, 0.3], "800 to 850": [0.1, 0.001, 0.0, 0.03, 0.0]}}, "dielectric_response": {"method": "Perturbation theory in r²SCAN+rVV10 by our DFT code, on a shifted 2×2×2 mesh, with the ions' part from the harmonic modes at Γ. One soft mode can dominate that part in a cell, so these are medians over every cell.", "known_error": "These weren't themselves checked against measurements. In 356 oxide cells both constants were a median 2% above those of a method in VASP, whose static constant erred by about 25% against measured oxides. That one was 1.6 to 1.8 times too high for five of nine films with much La or Zr, and only 0.4 to 0.6 of the four highest measured constants, those of Nb₂O₅, SrTa₂O₆, LaLuO₃ and a bismuth borate.", "electronic_dielectric_constant": 4.39, "static_dielectric_constant": 24.6, "mean_born_charges_e": {"Hf": 4.83, "La": 4.19, "O": -2.62, "Pb": 2.9}}, "run_times": ["r²SCAN+rVV10 relaxation, perturbation theory with a field and Allen–Feldman sums in our DFT code, 6 runs (98 to 103 atoms): 556 to 1,055 s each on 16 vCPUs (AMD EPYC)."]}